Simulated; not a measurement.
{"material": "amorphous Er₀.₇Si₀.₃O₁.₆₅ on monolayer WS₂", "family": "amorphous insulators on monolayer channels", "design": {"channel": "WS2", "host": "Er", "guest": "Si", "share": 0.3, "nitrogen": 0}, "what": "one periodic stack of amorphous Er₀.₇Si₀.₃O₁.₆₅ and monolayer WS₂, with two interfaces", "formula": "Er30W12H8O75S24Si13", "method": "A stack is periodic, with one perfect trigonal prismatic sheet of 12 formula units between the two faces of a film of the insulator. The film was melted and quenched alone by the learned potential PET-MAD, with every mass set to 25 u, and four hydrogens on each face, which extra anions balance (two H₂O in an oxide). Restraints kept it within 21 Å, the anions apart, and each hydrogen on an anion near its face. That potential, with D3's dispersion, laid the sheet on the film and set the stack's height. Then r²SCAN+rVV10 relaxed its atoms for up to about eight steps at Γ, and r²SCAN at one other k-point lined up the sheet and the film's middle by the potentials at their atoms. The insulator's edges are medians over 6 cells of the glass alone, which PET-MAD quenched and r²SCAN relaxed. They are from PBE0 with 1/ε∞ of exact exchange, in one snapshot of PET-MAD's zero-point and 300 K vibrations. The sheet is cut from the 2H crystal, as r²SCAN+rVV10 relaxes that. Its edges are the free sheet's in HSE06, each moved as spin–orbit coupling moves r²SCAN's. The code is our DFT code, but for the crystal, the spin–orbit shifts and the glass's ε∞, which are VASP's.", "check_against_measurements": {"summary": "This method failed its check, against 20 barriers for holes by photoemission on MoS₂ and WS₂ of one or more layers. A change of insulator was 1.31 eV off (root mean square), where 0.5 was allowed and predicting no change gives 1.28. The values were 1.0 eV off, and the worst, one each of TiO₂ and ZnO, 2.5 eV. Three changes of channel on silica were 0.95 eV off, against 0.57. Six conduction edges by internal photoemission were from 0.4 eV too low to 1.4 eV too high. These figures are from before hydrogen was tethered to the anions in the melt. The channel's gap, which the barrier for electrons subtracts, is unchecked, as are the density, the permittivity and the bonds.", "properties": {}}, "known_limit": "Where our DFT code holds a lanthanide's 4f shell in the core, it uses pslibrary's PAW files with an added f projector. That projector was set by agreement with VASP, so a repeat in VASP isn't wholly independent.", "caveats": ["The barriers rest on the dipoles of the film's faces, which the potential and the assumed amount of hydrogen set, and the standard errors leave that out. The potential feels no long-range field, and nothing keeps a film unpolarised. So a stack's barriers are for the film's middle, between faces whose own can differ by 2 eV. An insulator that is grown on a sheet may meet it quite differently, and its screening of the sheet's gap isn't included.", "A stack has a gap if r²SCAN gives it over 0.3 eV at its one k-point. The others are averaged in, and the mean is unsound if they are the majority.", "The learned potential treated Er as Y. DFT has Er with its 4f shell in the core, so the edges leave out any 4f levels.", "By our own rule, a cell is partly crystallised if its cations' strongest Bragg peak is over half a perfect crystal's. Glassy ones have 0.15 to 0.4 of it, and some lie between.", "The hybrid's gaps of these glasses can miss those of real films by about 2 eV either way. Silica's is 9.9 eV against a measured 8.9 (Afanas'ev and Stesmans, 2000).", "The quick quench leaves defects in some films, such as molecules of water, or silicon with under four anions."], "this_stack": {"electron_barrier_ev": 2.939, "hole_barrier_ev": 1.453, "r2scan_gap_at_one_k_point_ev": 2.302}, "mean_of_all_stacks": {"electron_barrier_ev": 2.783, "hole_barrier_ev": 1.609, "percent_with_a_gap": 100.0}, "partly_crystallised": false, "strongest_bragg_peak_of_the_cations": 0.237, "closest_pair_across_without_hydrogen": {"atoms": "S–O", "angstrom": 3.08}, "hydrogens_on_no_anion": 0, "quench_ps": 14.7, "structure_from_learned_potential": {"lattice_angstrom": [[10.97, 0.0, 0.0], [-5.485, 9.5, 0.0], [0.0, 0.0, 25.158]], "sites_fractional": [["W", 0.1889, 0.6651, 0.0531], ["S", 0.8588, 0.3326, 0.9933], ["S", 0.8561, 0.333, 0.1156], ["W", 0.3552, 0.9983, 0.0525], ["S", 0.0218, 0.6653, 0.9911], ["S", 0.0221, 0.666, 0.115], ["W", 0.1895, 0.1655, 0.0525], ["S", 0.855, 0.8314, 0.9907], ["S", 0.8557, 0.8314, 0.1152], ["W", 0.3555, 0.4992, 0.0532], ["S", 0.0223, 0.1658, 0.9908], ["S", 0.0232, 0.1641, 0.1146], ["W", 0.5218, 0.8314, 0.0534], ["S", 0.189, 0.4986, 0.9909], ["S", 0.1895, 0.4996, 0.1157], ["W", 0.5218, 0.3326, 0.0525], ["S", 0.189, 0.9987, 0.9901], ["S", 0.1891, 0.9986, 0.1145], ["W", 0.6885, 0.6652, 0.0529], ["S", 0.3554, 0.3334, 0.9908], ["S", 0.3555, 0.3319, 0.1148], ["W", 0.8562, 0.9977, 0.0533], ["S", 0.5225, 0.666, 0.9909], ["S", 0.5222, 0.6657, 0.1154], ["W", 0.6895, 0.1658, 0.0538], ["S", 0.3556, 0.8315, 0.991], ["S", 0.3554, 0.8329, 0.115], ["W", 0.8554, 0.4992, 0.0533], ["S", 0.523, 0.1656, 0.991], ["S", 0.5212, 0.1656, 0.1145], ["W", 0.0218, 0.8322, 0.0526], ["S", 0.689, 0.4985, 0.9905], ["S", 0.6879, 0.4981, 0.1149], ["W", 0.0244, 0.3326, 0.0539], ["S", 0.6903, 0.9992, 0.9925], ["S", 0.6891, 0.999, 0.1154], ["O", 0.733, 0.5539, 0.4029], ["Er", 0.5854, 0.8614, 0.8269], ["O", 0.4575, 0.1403, 0.6365], ["O", 0.5294, 0.8978, 0.638], ["Si", 0.1015, 0.1615, 0.3552], ["O", 0.2904, 0.1839, 0.7419], ["O", 0.6373, 0.5771, 0.5237], ["Si", 0.8724, 0.79, 0.8309], ["O", 0.5942, 0.9163, 0.4426], ["Si", 0.4859, 0.6409, 0.7206], ["Si", 0.4937, 0.4271, 0.5131], ["O", 0.8207, 0.8098, 0.4596], ["Er", 0.2193, 0.1624, 0.8413], ["O", 0.2732, 0.1263, 0.4883], ["O", 0.4102, 0.2354, 0.396], ["Er", 0.3, 0.5573, 0.5976], ["O", 0.8022, 0.6178, 0.8379], ["O", 0.5639, 0.6779, 0.3974], ["Er", 0.0406, 0.966, 0.4781], ["O", 0.7582, 0.46, 0.5743], ["O", 0.755, 0.1507, 0.2789], ["O", 0.5599, 0.5644, 0.7538], ["O", 0.2445, 0.8925, 0.7295], ["O", 0.2891, 0.379, 0.817], ["Er", 0.2777, 0.1257, 0.5823], ["O", 0.8437, 0.2662, 0.5334], ["Er", 0.5219, 0.4871, 0.8392], ["O", 0.9539, 0.7705, 0.5472], ["Er", 0.4287, 0.4512, 0.3878], ["O", 0.32, 0.5651, 0.7384], ["O", 0.632, 0.3565, 0.7957], ["O", 0.7777, 0.0779, 0.7882], ["O", 0.5499, 0.9902, 0.8855], ["O", 0.3399, 0.7874, 0.8079], ["Si", 0.6371, 0.9529, 0.5875], ["O", 0.021, 0.6013, 0.3785], ["O", 0.5106, 0.0088, 0.3283], ["O", 0.9185, 0.0089, 0.6793], ["O", 0.276, 0.7317, 0.4192], ["Si", 0.3321, 0.9194, 0.7844], ["O", 0.1963, 0.3088, 0.3883], ["Er", 0.8022, 0.4728, 0.3409], ["O", 0.5882, 0.0247, 0.5417], ["Si", 0.9886, 0.3987, 0.5076], ["O", 0.5961, 0.2711, 0.305], ["O", 0.1165, 0.4067, 0.5434], ["Si", 0.4168, 0.1812, 0.4554], ["O", 0.4716, 0.0709, 0.4511], ["Er", 0.8703, 0.4534, 0.8332], ["O", 0.0809, 0.594, 0.8679], ["O", 0.0474, 0.1386, 0.784], ["Er", 0.7921, 0.7847, 0.3731], ["O", 0.7703, 0.0922, 0.6165], ["O", 0.0104, 0.0224, 0.3918], ["O", 0.6346, 0.4146, 0.6777], ["O", 0.5407, 0.3167, 0.4889], ["Er", 0.7686, 0.5818, 0.7346], ["Er", 0.086, 0.9791, 0.7224], ["O", 0.2109, 0.8753, 0.3524], ["O", 0.7355, 0.231, 0.3781], ["O", 0.2814, 0.9962, 0.829], ["Er", 0.9796, 0.6144, 0.5992], ["O", 0.0841, 0.8039, 0.4474], ["O", 0.3225, 0.5708, 0.3366], ["Er", 0.8439, 0.6157, 0.4837], ["Er", 0.6335, 0.542, 0.6151], ["O", 0.9997, 0.2774, 0.2241], ["Er", 0.7034, 0.1377, 0.4602], ["O", 0.0476, 0.0787, 0.5571], ["Er", 0.3508, 0.0867, 0.3298], ["O", 0.9248, 0.3938, 0.6412], ["Si", 0.1465, 0.7564, 0.398], ["O", 0.9964, 0.549, 0.5135], ["O", 0.9704, 0.2777, 0.7261], ["O", 0.1948, 0.3394, 0.6424], ["O", 0.7189, 0.2205, 0.6989], ["O", 0.4222, 0.2763, 0.8774], ["O", 0.7618, 0.8349, 0.8478], ["O", 0.9711, 0.3459, 0.4466], ["O", 0.7375, 0.2963, 0.8897], ["O", 0.1973, 0.1452, 0.3106], ["Er", 0.3663, 0.8642, 0.4992], ["O", 0.4969, 0.0444, 0.7738], ["Er", 0.5964, 0.7397, 0.4863], ["O", 0.5753, 0.8052, 0.7385], ["Er", 0.5084, 0.2233, 0.7206], ["Er", 0.53, 0.1676, 0.8528], ["Si", 0.9394, 0.1992, 0.7881], ["O", 0.4134, 0.7102, 0.5336], ["O", 0.4901, 0.6103, 0.6573], ["Er", 0.7229, 0.0092, 0.7019], ["O", 0.8435, 0.6858, 0.6541], ["Er", 0.2508, 0.5621, 0.8271], ["O", 0.9893, 0.2036, 0.3273], ["Er", 0.2165, 0.3331, 0.7272], ["Er", 0.4813, 0.8119, 0.3681], ["O", 0.4228, 0.3748, 0.5709], ["Er", 0.9145, 0.8884, 0.6075], ["Er", 0.0932, 0.4415, 0.3758], ["O", 0.1949, 0.6679, 0.6236], ["O", 0.9041, 0.4785, 0.7421], ["O", 0.7023, 0.855, 0.5686], ["O", 0.6874, 0.8761, 0.3244], ["Si", 0.6493, 0.1624, 0.3231], ["Si", 0.9242, 0.2585, 0.2809], ["O", 0.1373, 0.9607, 0.6415], ["O", 0.9589, 0.4106, 0.3029], ["O", 0.2888, 0.9375, 0.5608], ["Er", 0.0011, 0.2291, 0.5992], ["O", 0.4103, 0.4667, 0.4707], ["O", 0.8171, 0.6631, 0.3032], ["O", 0.4596, 0.6437, 0.8573], ["Si", 0.8805, 0.3521, 0.7027], ["O", 0.9938, 0.3352, 0.8258], ["O", 0.0218, 0.8941, 0.8646], ["O", 0.917, 0.8047, 0.768], ["Er", 0.6876, 0.2531, 0.6043], ["Er", 0.3185, 0.8918, 0.6434], ["H", 0.7249, 0.9583, 0.302], ["H", 0.3124, 0.5525, 0.2989], ["H", 0.9907, 0.1993, 0.2035], ["H", 0.8421, 0.6987, 0.2677], ["H", 0.1041, 0.8864, 0.8546], ["H", 0.7771, 0.2544, 0.9123], ["H", 0.5739, 0.9839, 0.9217], ["H", 0.1102, 0.6775, 0.8888]]}, "structure_after_r2scan": {"lattice_angstrom": [[10.97, 0.0, 0.0], [-5.485, 9.5, 0.0], [0.0, 0.0, 25.158]], "sites_fractional": [["W", 0.2261, 0.6768, 0.0536], ["S", 0.8949, 0.3442, 0.9918], ["S", 0.8931, 0.3444, 0.116], ["W", 0.3926, 0.0099, 0.0535], ["S", 0.0599, 0.6774, 0.991], ["S", 0.0592, 0.6772, 0.1157], ["W", 0.2271, 0.1774, 0.0531], ["S", 0.8928, 0.8435, 0.9907], ["S", 0.8931, 0.8437, 0.1157], ["W", 0.3932, 0.511, 0.0537], ["S", 0.0601, 0.1774, 0.9908], ["S", 0.0606, 0.1764, 0.1155], ["W", 0.5595, 0.8437, 0.0535], ["S", 0.2265, 0.5103, 0.9911], ["S", 0.2264, 0.5105, 0.1162], ["W", 0.5595, 0.344, 0.0534], ["S", 0.2265, 0.0105, 0.9906], ["S", 0.2263, 0.0105, 0.1156], ["W", 0.7264, 0.6774, 0.0533], ["S", 0.3934, 0.3454, 0.9912], ["S", 0.393, 0.3438, 0.1159], ["W", 0.8934, 0.0102, 0.0533], ["S", 0.5596, 0.6771, 0.991], ["S", 0.5603, 0.6778, 0.1159], ["W", 0.7264, 0.1776, 0.0536], ["S", 0.392, 0.8427, 0.9911], ["S", 0.3929, 0.8436, 0.1159], ["W", 0.893, 0.5105, 0.0532], ["S", 0.5585, 0.1768, 0.9913], ["S", 0.5594, 0.1771, 0.1159], ["W", 0.0595, 0.8439, 0.0532], ["S", 0.7261, 0.5106, 0.9907], ["S", 0.7264, 0.5105, 0.1157], ["W", 0.0603, 0.3438, 0.0539], ["S", 0.7269, 0.0108, 0.9913], ["S", 0.7268, 0.0108, 0.1158], ["O", 0.7265, 0.5477, 0.4078], ["Er", 0.5819, 0.8591, 0.8238], ["O", 0.4459, 0.1367, 0.6351], ["O", 0.5199, 0.901, 0.6392], ["Si", 0.0831, 0.1501, 0.3591], ["O", 0.2825, 0.1837, 0.7409], ["O", 0.6158, 0.5718, 0.526], ["Si", 0.8674, 0.7899, 0.8248], ["O", 0.5774, 0.9104, 0.447], ["Si", 0.479, 0.6399, 0.7173], ["Si", 0.4734, 0.42, 0.516], ["O", 0.8015, 0.8031, 0.4643], ["Er", 0.2225, 0.1638, 0.8313], ["O", 0.2555, 0.1128, 0.4889], ["O", 0.3919, 0.2303, 0.3976], ["Er", 0.2831, 0.5562, 0.5981], ["O", 0.8015, 0.6181, 0.8316], ["O", 0.5479, 0.6682, 0.4043], ["Er", 0.0228, 0.9524, 0.4805], ["O", 0.7467, 0.4618, 0.5719], ["O", 0.7311, 0.1342, 0.283], ["O", 0.5526, 0.56, 0.7487], ["O", 0.2357, 0.8934, 0.7281], ["O", 0.2857, 0.3811, 0.8126], ["Er", 0.264, 0.1172, 0.5811], ["O", 0.8295, 0.2637, 0.5326], ["Er", 0.513, 0.4832, 0.8325], ["O", 0.9442, 0.7707, 0.5478], ["Er", 0.4051, 0.4435, 0.3937], ["O", 0.3129, 0.5636, 0.7359], ["O", 0.6255, 0.3564, 0.7911], ["O", 0.7704, 0.0744, 0.7852], ["O", 0.5601, 0.9997, 0.8809], ["O", 0.3411, 0.79, 0.8048], ["Si", 0.6281, 0.955, 0.5887], ["O", 0.0174, 0.594, 0.3751], ["O", 0.4918, 0.9998, 0.3356], ["O", 0.9081, 0.0074, 0.6782], ["O", 0.2658, 0.7465, 0.4241], ["Si", 0.33, 0.9207, 0.7813], ["O", 0.1788, 0.3008, 0.39], ["Er", 0.79, 0.4659, 0.3453], ["O", 0.5779, 0.0251, 0.5428], ["Si", 0.976, 0.3981, 0.5081], ["O", 0.5799, 0.2624, 0.3091], ["O", 0.1023, 0.405, 0.545], ["Si", 0.4017, 0.176, 0.4567], ["O", 0.4633, 0.0712, 0.4533], ["Er", 0.8679, 0.4556, 0.829], ["O", 0.0789, 0.5947, 0.8609], ["O", 0.043, 0.1414, 0.7802], ["Er", 0.7731, 0.7693, 0.3795], ["O", 0.7623, 0.0953, 0.6166], ["O", 0.993, 0.0134, 0.3967], ["O", 0.63, 0.4095, 0.6745], ["O", 0.5227, 0.3133, 0.4901], ["Er", 0.7606, 0.5771, 0.7317], ["Er", 0.0757, 0.979, 0.7195], ["O", 0.1917, 0.8761, 0.3553], ["O", 0.7227, 0.2251, 0.3816], ["O", 0.2856, 0.9992, 0.8273], ["Er", 0.9679, 0.6146, 0.5985], ["O", 0.041, 0.7821, 0.4445], ["O", 0.3056, 0.5667, 0.3448], ["Er", 0.8241, 0.6086, 0.4881], ["Er", 0.6212, 0.5381, 0.615], ["O", 0.9691, 0.2311, 0.2275], ["Er", 0.6879, 0.1325, 0.4621], ["O", 0.0356, 0.0745, 0.5582], ["Er", 0.335, 0.0816, 0.3324], ["O", 0.9109, 0.3939, 0.6386], ["Si", 0.1279, 0.7512, 0.399], ["O", 0.9817, 0.5472, 0.515], ["O", 0.9612, 0.2762, 0.7228], ["O", 0.181, 0.3403, 0.6422], ["O", 0.7081, 0.2178, 0.6973], ["O", 0.4198, 0.2761, 0.8708], ["O", 0.7566, 0.8328, 0.8439], ["O", 0.9648, 0.3486, 0.447], ["O", 0.7351, 0.3043, 0.8869], ["O", 0.1767, 0.1336, 0.3134], ["Er", 0.3641, 0.8661, 0.5008], ["O", 0.4934, 0.0473, 0.769], ["Er", 0.5852, 0.7388, 0.4905], ["O", 0.5703, 0.8036, 0.7363], ["Er", 0.4997, 0.2206, 0.7167], ["Er", 0.5312, 0.1723, 0.8466], ["Si", 0.9314, 0.1979, 0.7848], ["O", 0.402, 0.7094, 0.5365], ["O", 0.4782, 0.6086, 0.6538], ["Er", 0.7132, 0.0093, 0.7003], ["O", 0.8302, 0.6815, 0.6521], ["Er", 0.2516, 0.5653, 0.8224], ["O", 0.9692, 0.1919, 0.3318], ["Er", 0.2056, 0.3323, 0.7251], ["Er", 0.4669, 0.8049, 0.3745], ["O", 0.4089, 0.3636, 0.5743], ["Er", 0.9024, 0.886, 0.6077], ["Er", 0.0713, 0.4254, 0.3741], ["O", 0.1818, 0.668, 0.6233], ["O", 0.8944, 0.4766, 0.7399], ["O", 0.6931, 0.8562, 0.5702], ["O", 0.6684, 0.8619, 0.3316], ["Si", 0.6307, 0.1528, 0.3278], ["Si", 0.9002, 0.2384, 0.2839], ["O", 0.1254, 0.9569, 0.6404], ["O", 0.9364, 0.3938, 0.3023], ["O", 0.2781, 0.9331, 0.5609], ["Er", 0.9914, 0.2261, 0.5983], ["O", 0.3825, 0.4528, 0.475], ["O", 0.7965, 0.6497, 0.309], ["O", 0.4569, 0.6426, 0.8524], ["Si", 0.8696, 0.35, 0.7001], ["O", 0.9838, 0.3334, 0.8226], ["O", 0.0204, 0.8995, 0.8558], ["O", 0.9054, 0.8027, 0.7613], ["Er", 0.6794, 0.2563, 0.6034], ["Er", 0.308, 0.8906, 0.6423], ["H", 0.707, 0.9418, 0.308], ["H", 0.3037, 0.5569, 0.3067], ["H", 0.0375, 0.2006, 0.2295], ["H", 0.8226, 0.6876, 0.2738], ["H", 0.1022, 0.8889, 0.8484], ["H", 0.7752, 0.2567, 0.9059], ["H", 0.6041, 0.0108, 0.915], ["H", 0.1116, 0.6862, 0.8761]]}, "definitions": "The barrier for holes is the channel's valence edge less the insulator's, and that for electrons is the insulator's conduction edge less the channel's. By our own rule, the glass's valence edge passes over one filled level for every 20 anions, which in oxides usually puts it 0.2 to 0.7 eV under the highest, and with nitrogen can put it further. Its conduction edge passes over up to as many empty levels that are spread over fewer than ten atoms.", "run_times": ["r²SCAN and HSE06 on the channel in our DFT code, 2 runs (3 to 12 atoms): 22 to 28 s each on 16 vCPUs (AMD EPYC, Intel Xeon).", "melt, quench and vibrations of the glass with PET-MAD, 6 runs (106 atoms): 1,964 to 2,140 s each on 4 vCPUs (AMD EPYC).", "r²SCAN relaxation of the glass in our DFT code, 6 runs (106 atoms): 131 to 493 s each on 16 vCPUs (AMD EPYC, Intel Xeon).", "levels of the glass in our DFT code, once with HSE06 and twice with dielectric-dependent PBE0, 6 runs (106 atoms): 230 to 406 s each on 16 vCPUs (AMD EPYC, Intel Xeon).", "melt and quench of the film with PET-MAD, 16 runs (126 atoms): 1,386 to 2,159 s each on 4 vCPUs (AMD EPYC).", "relaxation of the sheet on the film with PET-MAD and D3, 16 runs (162 atoms): 389 to 537 s each on 4 vCPUs (AMD EPYC).", "r²SCAN+rVV10 relaxation of the stack in our DFT code, 16 runs (162 atoms): 60 to 355 s each on 16 vCPUs (AMD EPYC, Intel Xeon)."]}